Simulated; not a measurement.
{"formula": "MnPdCu2", "space_group": "Pmmn", "property": "electric field gradients and quadrupole couplings", "method": {"name": "r²SCAN", "program": "our DFT code", "known_error": "In our tests on 74 crystals, none a known magnet or with a U, 83 quadrupole couplings lay typically 10% from the measured ones, but small ones can be far off, and in four salts with nearly degenerate d orbitals Fe's Mössbauer splittings were mostly 1.6 to 3 times too large."}, "notes": ["The gradients are for atoms at rest. Vzz is the tensor's principal value of largest size. A coupling is the size of eQVzz/h, for the isotope's tabulated quadrupole moment Q (Stone, IAEA, INDC(NDS)-0833, 2021).", "The gradient at Pd is what is left of large parts that cancel. In our repeats of gradients over 0.3 × 10²¹ V/m² that passed our other checks, our DFT code's and VASP's sizes differed by over a quarter at 3 of 36 sites of Pd and 12 of 55 of Pt.", "The gradients are those of the magnetic state, whose order, uneven filling of the orbitals or slight distortion can give a site a gradient or an asymmetry that the structure's symmetry forbids. Where it makes a site's atoms differ, the largest is given. An NQR line leaves out the hyperfine field of that order, which would split it.", "The remaining notes are on the crystal's structure and ground state.", "r²SCAN can give a metal moments that are too large, or that the real one lacks, and can choose the wrong order."], "caution": "Some of these results are doubtful; see the notes after them.", "values": {"sites": {"Mn": {"Vzz_1e21_V_per_m2": 0.54, "asymmetry": 0.17, "isotope": "55Mn", "quadrupole_coupling_size_MHz": 4.29, "highest_NQR_line_MHz": 1.28}, "Pd": {"Vzz_1e21_V_per_m2": 3.68, "asymmetry": 0.47, "isotope": "105Pd", "quadrupole_coupling_size_MHz": 58.8, "highest_NQR_line_MHz": 17.0}, "Cu": {"Vzz_1e21_V_per_m2": 0.94, "asymmetry": 0.56, "Vzz_axis": "at 78° to its shortest bond (to Cu)", "isotope": "63Cu", "quadrupole_coupling_size_MHz": 4.98, "highest_NQR_line_MHz": 2.62}}}, "structure": {"origin_choice": 2, "cell": {"a": 4.335, "b": 5.276, "c": 4.624}, "sites": [["Mn", "2a", 0.25, 0.25, 0.1649], ["Pd", "2b", 0.25, 0.75, 0.1693], ["Cu", "4e", 0.25, 0.5001, 0.6592]], "relaxed_in": "r²SCAN", "starting_structure": "a calculated one from the Open Quantum Materials Database"}, "ground_state": {"method": "r²SCAN", "program": "our DFT code", "energy_above_hull_meV_per_atom": 79, "magnetic_order": "ferromagnetic"}, "notes_on_the_results": {"notes": ["By Löwdin's projections, Cu's d orbitals hold 9.77 electrons, and dxy + dx²−y² − (dxz + dyz)/2 − dz² is 0.00, with z along the axis of Vzz. These counts move charge from anions to cations, so they compare only between sites with like neighbours, and to about 0.03 electron. A positive imbalance makes Vzz more positive, but uneven p orbitals, which aren't counted, often outweigh it.", "At Mn and Pd, a coarser mesh of k-points may change the gradient by up to a quarter, or by 0.04 × 10²¹ V/m² where it is small."]}, "run_times": {"this_property": ["Our DFT code, r²SCAN single point with electric field gradients, 2 runs (8 atoms, spin-polarised): 89 s (1,760 k-points) and 2.1 min (3,696 k-points) on 16 vCPUs (Intel Xeon).", "Our DFT code, r²SCAN single point (8 atoms, 864 k-points, spin-polarised): 81 s on 16 vCPUs (Intel Xeon).", "Together these used 79 vCPU-minutes."]}}